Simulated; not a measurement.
{"formula": "ZrSiSb2", "space_group": "Pm", "property": "band gap", "method": {"name": "HSE06, without phonons or spin–orbit coupling, but for the values that name the coupling", "program": "dft", "known_error": "In our tests HSE06 closed several narrow gaps, of up to 0.3 eV, and an optical one of 0.75 eV. A zero can also be false where the real crystal has a lower symmetry."}, "structure": {"cell": {"a": 4.172, "b": 3.971, "c": 5.812, "beta": 110.97}, "sites": [["Zr", "1a", 0, 0, 0], ["Si", "1b", 0.0851, 0.5, 0.3563], ["Sb", "1a", 0.6872, 0, 0.4192], ["Sb", "1b", 0.4161, 0.5, 0.8293]], "relaxed_in": "r²SCAN", "starting_structure": "a calculated one from the Alexandria database"}, "values": {"band_gap_eV": 0.0, "band_gap_with_spin_orbit_eV": 0.0}, "ground_state": {"method": "r²SCAN", "program": "dft", "energy_above_hull_meV_per_atom": 56, "band_gap_eV": 0.0, "band_gap_with_spin_orbit_eV": 0.0, "magnetic_order": "none"}, "notes_on_the_results": {"notes": ["The valence and conduction bands overlap, by at least 0.28 eV.", "When HSE06 is made self-consistent with spin–orbit coupling, any gap is still under 0.05 eV."]}, "run_times": {"this_property": ["HSE06 single point with band energies (4 atoms, 180 k-points, bands at 11 k-points): 17 s on 16 vCPUs (AMD EPYC).", "HSE06+SOC single point with band energies (4 atoms, 180 k-points, bands at 2 k-points): 1.7 min on 16 vCPUs (AMD EPYC).", "Together these used 31 vCPU-minutes."]}}